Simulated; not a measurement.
{"fragment": "Pt(CH3)2(CO)2", "formula": "PtC4H6O2", "covered_by": "Pt*, 28 in the cell, or 17.7 a nm²", "face": "PtSi(011)", "about": "Part of a network of reactions for the thermal atomic layer deposition of PtSi on itself. The slab was cut from the crystal at rev-vdW-DF2's lattice (a = 5.657, b = 3.626, c = 5.967 Å), and is 8.2 Å thick, with its lowest 50% of atoms held and Si outermost. In rev-vdW-DF2 it had the lowest surface energy of 37 endings of 9 low-index faces that aren't polar, each in its smallest cell, at chemical potentials midway between those of the film's equilibria with its two neighbouring solids. In rev-vdW-DF2's tests of this slab with Cl, CO and an adatom, a finer k-mesh than the energies' moved an energy of adsorption by up to 0.02 eV (1.4%), and more held layers by 0.11 eV (9.7%), where the percentages are of those energies' mean size.", "method": "Plane-wave PAW DFT in our DFT code. rev-vdW-DF2 made the structures and vibrations, from starts that learned potentials proposed, and r²SCAN+rVV10, optB88-vdW and RPBE are single points on those structures. optB88-vdW is close kin to rev-vdW-DF2, so their agreement shows little. RPBE has no dispersion, so it binds large fragments too weakly, to the slab and to each other. A star marks what is adsorbed. Energies are electronic, with no zero-point energy unless they say so. PET-MAD ran with D3 dispersion. The slab is Pt48Si48, with its lowest 48 atoms held, in a cell of 1.58 nm² by 27.5 Å, with a dipole correction. Its k-mesh is 2×2 shifted for structures and 2×2 shifted for energies, which are extrapolated from a Gaussian smearing of 0.2 eV. Each energy had a search for lower electronic states. rev-vdW-DF2's also tested for a magnet, and the other methods have spin only where it found one. In a bond or a structure the slab's atoms are marked (s) and the layer's (l), and z is from the slab's highest atom under the layer alone. Atoms count as bonded within 1.22 times the sum of their covalent radii plus 0.1 Å, and hollows of different stacking aren't told apart. Wavenumbers are with the slab held still, so by the reduced mass the stretch of a bond to one of its atoms is too low, by up to about half where that atom is much the lighter. The layer is held still too, so the stretch of a heavy atom's bond to one of its light atoms can be several times too low. The layer serves as the surface. Its atoms stay near their places in the lowest arrangement found in which all touch the slab, and none of the slab's moves by over about 1.8 Å. Each energy is taken against that layer alone. Whatever the equation names is added to the whole layer. Whether such a layer would form, or last at a process's temperature, isn't tested here.", "the_layer_alone_in_rev-vdW-DF2": {"copies_by_their_bonds": {"Pt to 1 Si": 14, "Pt to 1 Pt and 2 Si": 4, "Pt to 2 Pt and 1 Si": 4, "Pt to 1 Pt and 1 Si": 4, "Pt to 3 Pt and 2 Si": 2}, "contacts_of_bonding_length_between_copies": {"Pt–Pt": 84}, "it_rebuilds_the_face": "It moves atoms of the slab by up to about 1.1 Å."}, "known_errors": ["Against 9 binding energies of H, O and small molecules on Ru, Rh and Ir, derived from measurements, the mean absolute error was 0.33 eV (29% of the mean size) in rev-vdW-DF2, 0.49 (43%) in r²SCAN+rVV10, 0.33 (29%) in optB88-vdW and 0.29 (25%) in RPBE. In rev-vdW-DF2, all of them were too strong. RPBE's error is mostly that of NH₃ and two alkanes, which it binds too weakly or not at all. In rev-vdW-DF2, 7 differences between them of over 0.2 eV (0.61 on average) were 25% off, and 100% had the right sign. So rev-vdW-DF2 missed our pass mark (0.2 eV and 25%, with differences under 50% off and 85% right in sign). Trends between faces are barely tested. No measured case had a halogen, a precursor or a large ligand, or was on Mo or a compound.", "In all 26 whole reactions that were checked against tabulated enthalpies (of metal halides, carbonyls and RuO₄), all four methods put the way from the gaseous precursor to the film too far uphill, by a mean 1.6 to 1.9 eV a molecule (47% to 57% of the mean size). Their spread doesn't show this error, and how it's shared among the steps is unknown.", "That check is of clean faces. Among spectators only two values were checked, water's binding among O on Ru and CO's barrier to burning among O on Rh (with 0.44 of a layer, against the measured 0.5), and the mean absolute error was 0.18 eV (20% of the mean size) in rev-vdW-DF2, 0.33 (37%) in r²SCAN+rVV10, 0.18 (21%) in optB88-vdW and 0.27 (30%) in RPBE. These are too few for a pass.", "A lower arrangement may exist. A fragment that is no step's reactant has seldom had such a start.", "Of 161 random states and tops on covered faces, a search twice as long from another seed found one lower by over 0.1 eV for 29 (18%), by 1.12 eV at most, and only a higher one for 25. It found one for 1 of the 2 that had none.", "In 14 random cases with no spin in the narrower cells, VASP's r²SCAN+rVV10 gave the saddles' heights over their two ends within 0.008 eV of this program's on average (1.0% of their mean size), and 0.04 eV at worst."], "search": "The learned potential PET-MAD relaxed 112 starts, and then 96 changes to the lowest. The starts brought the free molecule down onto the layer, and as that could bond its centre to the surface, 72 more were docked. Another learned potential relaxed the lowest again, with more starts. DFT relaxed 5 of the proposed structures.", "reaction": "Pt(CH3)2(CO)2(g) → Pt(CH3)2(CO)2*", "its_energy_eV": {"covered": {"rev-vdW-DF2": -2.49, "r²SCAN+rVV10": -2.76, "optB88-vdW": -2.48, "RPBE": -0.79, "range": "1.97 eV, 92% of their mean size (0.28 eV without RPBE)", "signs": "agree"}}, "in_rev-vdW-DF2": {"bonded": "Pt to 4 Pt; C to 1 Pt (×2)", "bonds_to_the_slab_Å": {"Pt1–Pt(l)": [2.79, 2.84, 2.89, 2.92], "C10–Pt(l)": [2.01], "C12–Pt(l)": [1.97]}, "own_bonds_Å": {"Pt1–C2": 2.12, "Pt1–C6": 2.13, "Pt1–C10": 2.06, "C10–O11": 1.18, "Pt1–C12": 2.09, "C12–O13": 1.18}, "bader_charge_e": 0.03, "bader_charges_e": {"Pt1": 0.36, "C2": -0.08, "C6": -0.1, "C10": 0.9, "O11": -1.08, "C12": 0.9, "O13": -1.07}, "work_function_eV": {"the_layer_alone": 5.58, "with_it": 5.44}, "wavenumbers_cm-1": "43 49 65 82 86 95 111 128 177 182 230 233 247 327 378 414 451 472 486 512 544 785 818 847 859 1185 1210 1396 1403 1410 1419 1815 1843 2950 2957 3051 3057 3082 3089", "structure_Å": "Pt1 0.00 0.00 3.31; C2 1.14 -0.30 5.07; H3 1.57 0.66 5.36; H4 1.93 -1.03 4.82; H5 0.49 -0.70 5.85; C6 -1.46 0.79 4.64; H7 -2.05 -0.05 5.02; H8 -0.95 1.32 5.46; H9 -2.09 1.48 4.07; C10 0.64 1.96 3.26; O11 1.09 2.71 4.04; C12 -0.70 -1.92 3.73; O13 -1.28 -2.44 4.61; Pt(l) 0.11 2.15 1.33; Pt(l) 0.19 -2.56 2.09; Pt(l) -1.99 0.52 1.28; Pt(l) 2.31 -0.79 1.97"}, "notes": ["So that value says nothing of the layer's effect, and isn't given."], "doubts": ["Some of these results are doubtful; see the notes after them."], "notes_on_the_results": {"doubts": ["In rev-vdW-DF2 2 of 5 starts of Pt(CH3)2(CO)2* didn't stay as they were. The lowest of those became Pt(CH3)2(CO)* + CO*, 0.52 eV below the given state, which may be short-lived.", "On PET-MAD 32 of 112 starts of Pt(CH3)2(CO)2* broke up, so it may split as it lands. Its state is only the lowest that stayed whole."]}, "run_times": ["a search for a fragment's layers with the learned potential PET-MAD (128 atoms): 9,086 s on 16 vCPUs (AMD EPYC).", "anneals by molecular dynamics, and relaxations with a learned potential, and not DFT (124 atoms): 121 s on one shared H100.", "relaxations with a learned potential, and not DFT, 2 runs (124 to 137 atoms): 1 to 21 s each on one shared H100.", "rev-vdW-DF2 relaxation of a slab in our DFT code, 10 runs (124 to 137 atoms): 151 to 1,297 s each on 16 vCPUs (AMD EPYC, Intel Xeon).", "rev-vdW-DF2 single point on a slab in our DFT code, with a search for lower electronic states, 4 runs (124 to 137 atoms): 82 to 1,051 s each on 16 vCPUs (AMD EPYC, Intel Xeon).", "a search for a fragment's poses with the learned potential PET-MAD (137 atoms): 2,785 s on 16 vCPUs (Intel Xeon).", "r²SCAN+rVV10 single point on a slab in our DFT code, with a search for lower electronic states, 2 runs (124 to 137 atoms): 472 to 641 s each on 16 vCPUs (Intel Xeon).", "optB88-vdW single point on a slab in our DFT code, with a search for lower electronic states, 2 runs (124 to 137 atoms): 150 to 202 s each on 16 vCPUs (Intel Xeon).", "RPBE single point on a slab in our DFT code, with a search for lower electronic states, 2 runs (124 to 137 atoms): 49 to 66 s each on 16 vCPUs (AMD EPYC, Intel Xeon).", "rev-vdW-DF2 force constants of an adsorbate by finite differences in our DFT code, 3 runs (137 atoms): 1,760 to 1,871 s each on 16 vCPUs (Intel Xeon)."]}